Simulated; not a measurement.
{"material": "Rh(111) on AlN(11−20) (wurtzite structure)", "family": "metal films on covalent crystals", "design": {"metal": "Rh(111)", "substrate": "AlN(11-20)"}, "interface": "Rh(111) on AlN(11−20) (wurtzite structure)", "metal_structure": "fcc", "model": "A clean film on a clean face, at 0 K. It is strained to a common cell with at least six of its atoms to a layer, and never to a smaller one or a multiple of that, even where the two lattices match, so it usually meets the face at many different sites. The work of adhesion is the work to part them, or twice the metal's surface energy if that is less. The contact angle follows from it by the Young–Dupré equation.", "method": "r²SCAN+rVV10 with PAW at 450 eV, in the DFT code. The learned potential PET-MAD searched for the face's reconstruction and the film's placing, and DFT relaxed the lowest that it found, with the ceramic's lower half held and the film's outer layers rigid. There is no dipole correction. Each material's crystal and surface energy, and an insulator's band edges, were calculated once beforehand, and aren't among this design's timed runs.", "check_against_measurements": {"summary": "This method failed its check. The work of adhesion was compared with published wetting, mostly read at second hand. Nearly all is of liquid drops, whose works were divided by 0.78, the median ratio of the liquids' measured tensions to the calculated surface energies. On 27 pairs, changes were 0.65 J/m² off, where 0.45 was allowed and predicting none gives 0.61, and the values were 0.7 J/m² too high on average, perhaps because the measured faces were oxidised. Changes of metal on one crystal were 0.44 off, against 0.70, and changes of crystal 0.92, against 0.36. The angle was not scored, and the height and the barrier are unchecked. Only six of the listed crystals were compared, and no film of Sb, Bi or a compound.", "properties": {}}, "work_of_adhesion_J_per_m2": 2.48, "work_to_part_J_per_m2": 2.48, "work_to_part_before_sides_relax_J_per_m2": 3.21, "work_to_part_by_PET_MAD_J_per_m2": 2.03, "given_back_as_sides_relax_J_per_m2": {"film": 0.29, "ceramic": 0.43}, "contact_angle_degrees": 94, "metal_surface_energy_J_per_m2": 2.67, "ceramic_surface_energy_mean_of_both_faces_J_per_m2": 2.71, "first_layer_above_highest_ceramic_atom_angstrom": 1.98, "first_layer_to_nearest_ceramic_atom": {"Rh–Al": {"least_angstrom": 2.37, "mean_angstrom": 2.61, "film_atoms": 13, "film_atoms_near_the_least": 10, "near_means_within_angstrom": 0.35}, "Rh–N": {"least_angstrom": 2.11, "mean_angstrom": 2.53, "film_atoms": 13, "film_atoms_near_the_least": 7, "near_means_within_angstrom": 0.35}}, "in_the_top_angstrom_of_a_cell_of_the_bare_face": "2 N and 2 Al", "area_angstrom2": 80.2, "film_principal_strains": [0.0342, -0.0403], "angle_as_laid_between_film_shortest_in_plane_bond_and_face_shortest_repeat_degrees": 8.8, "k_mesh": [4, 3, 1], "electron_barrier_with_HSE06_edges_eV": 3.19, "ceramic_HSE06_gap_on_its_mesh_eV": 5.63, "barrier_range_over_the_middle_atoms_eV": 0.17, "barrier_definition": "The bulk's HSE06 conduction edge, lined up on the electrostatic potential at the slab's middle atoms, less the slab's r²SCAN+rVV10 Fermi level. The range is the span of those atoms' line-ups. That span is between single sites of a thin, relaxed slab, and isn't the mean's error. In 173 test designs the innermost atoms alone moved the mean by at most about 0.25 eV.", "bulk_HSE06_and_r2SCAN_edges_seconds_on_16_CPUs": 20, "structure_relaxed_by_PET_MAD": {"cell_angstrom": [[-5.374, 4.973, 0.0], [-5.374, -9.945, 0.0], [0.0, 0.0, 27.398]], "elements": ["Al", "Al", "Al", "Al", "Al", "Al", "N", "N", "N", "N", "N", "N", "Al", "Al", "Al", "N", "N", "N", "Al", "Al", "Al", "N", "N", "N", "Al", "Al", "Al", "N", "N", "N", "Al", "Al", "Al", "N", "N", "N", "Al", "Al", "Al", "Al", "Al", "Al", "N", "N", "N", "N", "N", "N", "Al", "Al", "Al", "Al", "Al", "Al", "N", "N", "N", "N", "N", "N", "Al", "Al", "Al", "N", "N", "N", "Al", "Al", "Al", "N", "N", "N", "Rh", "Rh", "Rh", "Rh", "Rh", "Rh", "Rh", "Rh", "Rh", "Rh", "Rh", "Rh", "Rh", "Rh", "Rh", "Rh", "Rh", "Rh", "Rh", "Rh", "Rh", "Rh", "Rh", "Rh", "Rh", "Rh", "Rh", "Rh", "Rh", "Rh", "Rh", "Rh", "Rh", "Rh", "Rh", "Rh", "Rh", "Rh", "Rh", "Rh", "Rh", "Rh", "Rh", "Rh", "Rh", "Rh", "Rh", "Rh", "Rh", "Rh", "Rh", "Rh"], "positions_angstrom": [[-6.111, -5.057, 5.665], [-0.736, -0.084, 5.665], [-6.111, -0.084, 5.665], [-4.64, -7.544, 5.665], [-4.64, 2.401, 5.665], [-4.64, -2.572, 5.665], [-6.269, -1.848, 5.5], [-6.269, -6.821, 5.5], [-6.269, 3.124, 5.5], [-9.856, -4.335, 5.5], [-4.481, 0.638, 5.5], [-4.481, -4.335, 5.5], [-8.949, -4.956, 6.987], [-3.575, 0.017, 6.987], [-3.575, -4.956, 6.987], [-8.956, -1.881, 7.018], [-3.582, 3.092, 7.018], [-3.582, -1.881, 7.018], [-7.175, -2.469, 6.987], [-7.175, -7.442, 6.987], [-1.8, -2.469, 6.987], [-7.168, -4.367, 7.019], [-1.794, 0.606, 7.019], [-7.168, 0.606, 7.019], [-6.27, -4.969, 8.59], [-0.896, 0.004, 8.59], [-6.27, 0.004, 8.59], [-6.27, -1.894, 8.59], [-6.27, -6.867, 8.59], [-6.27, 3.078, 8.59], [-4.479, -7.456, 8.59], [-4.479, 2.49, 8.59], [-4.479, -2.483, 8.59], [-9.853, -4.38, 8.59], [-4.479, 0.592, 8.59], [-4.479, -4.38, 8.59], [-8.955, -4.969, 10.143], [-3.572, 0.002, 10.117], [-3.587, -4.973, 10.129], [-7.173, -2.489, 10.13], [-7.165, -7.459, 10.135], [-1.796, -2.486, 10.128], [-8.967, -1.905, 10.156], [-3.584, 3.081, 10.16], [-3.582, -1.89, 10.147], [-7.166, -4.386, 10.149], [-1.778, 0.592, 10.15], [-7.176, 0.591, 10.127], [-6.253, -4.983, 11.697], [-0.874, -0.006, 11.714], [-6.275, -0.012, 11.671], [-4.475, -7.466, 11.739], [-4.5, 2.481, 11.71], [-4.505, -2.464, 11.708], [-6.273, -1.895, 11.685], [-6.254, -6.866, 11.695], [-6.264, 3.093, 11.688], [-9.834, -4.393, 11.74], [-4.517, 0.612, 11.63], [-4.501, -4.344, 11.666], [-8.96, -5.048, 13.262], [-3.597, 0.071, 13.12], [-3.584, -4.929, 13.161], [-8.889, -1.81, 13.175], [-3.584, 3.006, 13.298], [-3.609, -1.807, 13.214], [-7.181, -2.507, 13.194], [-7.135, -7.493, 13.199], [-1.853, -2.476, 13.164], [-7.169, -4.41, 13.238], [-1.842, 0.617, 13.162], [-7.197, 0.643, 13.128], [-12.811, -4.422, 15.284], [-15.8, -0.51, 15.402], [-13.3, -1.673, 15.413], [-14.923, -5.984, 15.23], [-12.412, -7.039, 15.516], [-15.321, -3.2, 15.062], [-14.574, -8.56, 15.374], [-17.434, -4.729, 15.115], [-16.703, -10.003, 14.935], [-14.168, -11.289, 15.276], [-16.989, -7.391, 15.452], [-16.196, -12.76, 15.367], [-19.093, -8.896, 15.451], [-13.824, -3.137, 17.539], [-11.351, -4.254, 17.543], [-14.254, -0.423, 17.588], [-15.884, -4.644, 17.332], [-13.444, -5.756, 17.554], [-16.27, -2.01, 17.588], [-15.472, -7.314, 17.625], [-12.988, -8.491, 17.562], [-17.517, -8.863, 17.571], [-15.08, -10.005, 17.462], [-17.975, -6.138, 17.504], [-17.155, -11.506, 17.487], [-14.656, -12.671, 17.572], [-14.771, -1.874, 19.71], [-12.291, -3.022, 19.71], [-9.81, -4.17, 19.71], [-16.838, -3.405, 19.71], [-14.358, -4.552, 19.71], [-11.877, -5.7, 19.71], [-16.425, -6.082, 19.71], [-13.944, -7.23, 19.71], [-18.492, -7.612, 19.71], [-16.012, -8.76, 19.71], [-13.531, -9.907, 19.71], [-18.079, -10.29, 19.71], [-15.598, -11.437, 19.71], [-12.842, -4.425, 21.898], [-15.736, -0.6, 21.898], [-13.255, -1.747, 21.898], [-14.909, -5.955, 21.898], [-12.428, -7.102, 21.898], [-15.322, -3.277, 21.898], [-14.496, -8.632, 21.898], [-17.39, -4.807, 21.898], [-16.563, -10.162, 21.898], [-14.082, -11.31, 21.898], [-16.976, -7.485, 21.898], [-16.149, -12.84, 21.898], [-19.043, -9.015, 21.898]]}, "structure_relaxed_by_DFT": {"cell_angstrom": [[-5.374, 4.973, 0.0], [-5.374, -9.945, 0.0], [0.0, 0.0, 27.398]], "elements": ["Al", "Al", "Al", "Al", "Al", "Al", "N", "N", "N", "N", "N", "N", "Al", "Al", "Al", "N", "N", "N", "Al", "Al", "Al", "N", "N", "N", "Al", "Al", "Al", "N", "N", "N", "Al", "Al", "Al", "N", "N", "N", "Al", "Al", "Al", "Al", "Al", "Al", "N", "N", "N", "N", "N", "N", "Al", "Al", "Al", "Al", "Al", "Al", "N", "N", "N", "N", "N", "N", "Al", "Al", "Al", "N", "N", "N", "Al", "Al", "Al", "N", "N", "N", "Rh", "Rh", "Rh", "Rh", "Rh", "Rh", "Rh", "Rh", "Rh", "Rh", "Rh", "Rh", "Rh", "Rh", "Rh", "Rh", "Rh", "Rh", "Rh", "Rh", "Rh", "Rh", "Rh", "Rh", "Rh", "Rh", "Rh", "Rh", "Rh", "Rh", "Rh", "Rh", "Rh", "Rh", "Rh", "Rh", "Rh", "Rh", "Rh", "Rh", "Rh", "Rh", "Rh", "Rh", "Rh", "Rh", "Rh", "Rh", "Rh", "Rh", "Rh", "Rh"], "positions_angstrom": [[-6.111, -5.057, 5.665], [-0.736, -0.084, 5.665], [-6.111, -0.084, 5.665], [-4.64, -7.544, 5.665], [-4.64, 2.401, 5.665], [-4.64, -2.572, 5.665], [-6.269, -1.848, 5.5], [-6.269, -6.821, 5.5], [-6.269, 3.124, 5.5], [-9.856, -4.335, 5.5], [-4.481, 0.638, 5.5], [-4.481, -4.335, 5.5], [-8.949, -4.956, 6.987], [-3.575, 0.017, 6.987], [-3.575, -4.956, 6.987], [-8.956, -1.881, 7.018], [-3.582, 3.092, 7.018], [-3.582, -1.881, 7.018], [-7.175, -2.469, 6.987], [-7.175, -7.442, 6.987], [-1.8, -2.469, 6.987], [-7.168, -4.367, 7.019], [-1.794, 0.606, 7.019], [-7.168, 0.606, 7.019], [-6.27, -4.969, 8.59], [-0.896, 0.004, 8.59], [-6.27, 0.004, 8.59], [-6.27, -1.894, 8.59], [-6.27, -6.867, 8.59], [-6.27, 3.078, 8.59], [-4.479, -7.456, 8.59], [-4.479, 2.49, 8.59], [-4.479, -2.483, 8.59], [-9.853, -4.38, 8.59], [-4.479, 0.592, 8.59], [-4.479, -4.38, 8.59], [-8.958, -4.976, 10.142], [-3.572, -0.006, 10.115], [-3.591, -4.979, 10.13], [-7.176, -2.495, 10.127], [-7.164, -7.463, 10.137], [-1.793, -2.494, 10.128], [-8.968, -1.908, 10.147], [-3.582, 3.074, 10.155], [-3.58, -1.897, 10.141], [-7.172, -4.392, 10.145], [-1.782, 0.588, 10.138], [-7.18, 0.585, 10.121], [-6.268, -4.988, 11.704], [-0.882, -0.021, 11.7], [-6.277, -0.026, 11.665], [-4.476, -7.47, 11.731], [-4.492, 2.46, 11.704], [-4.506, -2.479, 11.702], [-6.273, -1.906, 11.667], [-6.257, -6.87, 11.688], [-6.256, 3.079, 11.673], [-9.843, -4.399, 11.72], [-4.517, 0.592, 11.62], [-4.512, -4.357, 11.652], [-8.99, -5.063, 13.251], [-3.61, 0.041, 13.124], [-3.596, -4.931, 13.161], [-8.882, -1.812, 13.148], [-3.574, 2.992, 13.288], [-3.608, -1.84, 13.21], [-7.169, -2.503, 13.192], [-7.116, -7.515, 13.209], [-1.836, -2.492, 13.164], [-7.19, -4.41, 13.245], [-1.865, 0.604, 13.12], [-7.203, 0.63, 13.109], [-12.8, -4.38, 15.248], [-15.799, -0.476, 15.37], [-13.297, -1.655, 15.386], [-14.942, -5.918, 15.262], [-12.412, -6.985, 15.481], [-15.329, -3.154, 14.99], [-14.565, -8.502, 15.305], [-17.442, -4.668, 15.13], [-16.691, -9.988, 14.945], [-14.152, -11.271, 15.256], [-17.006, -7.348, 15.424], [-16.192, -12.72, 15.329], [-19.064, -8.902, 15.386], [-13.81, -3.108, 17.497], [-11.345, -4.227, 17.508], [-14.251, -0.394, 17.545], [-15.884, -4.607, 17.353], [-13.441, -5.737, 17.516], [-16.272, -1.981, 17.537], [-15.472, -7.295, 17.565], [-12.998, -8.452, 17.517], [-17.525, -8.823, 17.527], [-15.087, -9.956, 17.41], [-17.982, -6.1, 17.462], [-17.142, -11.488, 17.46], [-14.64, -12.656, 17.528], [-14.764, -1.857, 19.66], [-12.284, -3.005, 19.66], [-9.803, -4.152, 19.66], [-16.832, -3.387, 19.66], [-14.351, -4.535, 19.66], [-11.87, -5.682, 19.66], [-16.418, -6.065, 19.66], [-13.938, -7.212, 19.66], [-18.485, -7.595, 19.66], [-16.005, -8.742, 19.66], [-13.524, -9.89, 19.66], [-18.072, -10.272, 19.66], [-15.591, -11.42, 19.66], [-12.835, -4.407, 21.848], [-15.729, -0.582, 21.848], [-13.249, -1.73, 21.848], [-14.902, -5.937, 21.848], [-12.422, -7.085, 21.848], [-15.316, -3.26, 21.848], [-14.489, -8.615, 21.848], [-17.383, -4.79, 21.848], [-16.556, -10.145, 21.848], [-14.075, -11.292, 21.848], [-16.969, -7.467, 21.848], [-16.142, -12.823, 21.848], [-19.036, -8.998, 21.848]]}, "run_times": ["search of a film's placings with PET-MAD (124 atoms): 100 s on 16 vCPUs (AMD EPYC).", "r²SCAN+rVV10 relaxation of a slab, 5 runs (52 to 124 atoms): 42 to 304 s each on 16 vCPUs (AMD EPYC, Intel Xeon).", "r²SCAN+rVV10 levels of a slab (124 atoms): 89 s on 16 vCPUs (AMD EPYC)."]}